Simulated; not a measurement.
{"material": "amorphous SiO₂/largely crystalline HfO₂ with an oxide layer of 75% Sc and 25% Be", "family": "dipole layers between amorphous silica and largely crystalline hafnia", "design": {"dopant": "Be", "codopant": "Sc", "share": 75}, "added_cations_1e14_per_cm2": {"Be": 1.81, "Sc": 5.44}, "method": "Learned potentials made this structure. NEP89 quenched the two films, and PET-MAD relaxed them, and then, with every mass set to 25 u, melted the middle of the stack at 5000 K, held it at 3200 K for 4.5 ps, cooled it to 1400 K in 9 ps and then to 100 K, and relaxed it. r²SCAN at 500 eV (PAW, Γ point, dipole correction) then relaxed it for up to 12 steps, towards 0.12 eV/Å. Atoms tagged 0 stayed where the potentials put them, and those tagged 2 moved as one body. The undoped stacks' and crystalline oxides' values were calculated beforehand in the DFT code, with the same PAW files. A threshold shift is the vacuum step of a blank, which is the same stack with a layer of HfO₂, less this stack's.", "check_against_measurements": "This method missed its check: for six elements, differences between mean shifts were 0.32 V off, where 0.25 was allowed and predicting no change gives 0.44. That supports a large change's direction, and not its size. The other quantities are unchecked. No measured shift was compared for Be. Measured with Sc alone, in other stacks: −0.05 V for a whole film of its oxide, with fixed charge taken out (Adachi et al., ECS Transactions 11(4), 157, 2007).", "limits": "There is no silicon channel, gate metal or fixed charge, and the layer was put at the interface by hand. The potentials have no explicit long-range electrostatics. PET-MAD's energies favour large dipoles more than r²SCAN's do, so it probably exaggerates differences between layers. The slab's free faces can set its gap. The melt's height is fixed by an assumed volume for each oxide, which the added thickness mostly repeats.", "note": "This is one small glass. Its step scatters from glass to glass by 0.6 to 1.2 V, depending on the layer, so only the mean of many is a prediction. A state's shares are as the DFT code divides it among the atoms, and another division would give other shares.", "zero_of_the_shifts": "The blank only adds HfO₂ to HfO₂, which should shift nothing, yet its vacuum step lies 0.26 ± 0.05 V from that of the stack with no layer, for an unknown cause. So the zero of these shifts is unsure by about that much, and those from the blank were mostly more negative than the measured ones. This layer's mean shift is negative from the blank and positive from the stack with no layer, so the calculation doesn't show which way it moves a threshold.", "threshold_shift_of_all_cells_V": {"mean": -0.103, "standard_error": 0.061, "cells": 128, "mean_from_the_stack_with_no_layer": 0.162}, "r2SCAN": {"vacuum_step_hafnia_less_silica_eV": -0.752, "slab_gap_eV": 4.461, "highest_filled_state_shares": {"Si": 0.01, "O": 0.92, "Hf": 0.01, "Sc": 0.05, "Be": 0.01}, "lowest_empty_state_shares": {"Si": 0.0, "O": 0.41, "Hf": 0.58, "Sc": 0.01, "Be": 0.0}, "threshold_shift_V": -0.874, "largest_force_left_eV_per_angstrom": 0.131, "dopants": {"Be": {"effective_coordination_number": 3.63, "oxygen_bond_angstrom": 1.649, "share_of_its_oxygens_on_Si": 0.17, "share_of_its_oxygens_on_Hf": 0.5}, "Sc": {"effective_coordination_number": 4.81, "oxygen_bond_angstrom": 2.057, "share_of_its_oxygens_on_Si": 0.5, "share_of_its_oxygens_on_Hf": 0.35}}, "Si_O_Si_bridges": 43, "oxygens_on_one_Si": 10, "O_O_bonds": 0}, "structure_from_the_learned_potentials": {"cell_angstrom": [10.5, 10.5, 29.0], "elements": "Si Si O O Si O O Si O Si Si Si O O O O Si Si O O O O Si O O O O O Si O Si O O O O O Si O Si O Si O O O O O O O O O Si O Si Si Si Si O Si O O O O O Si Si O O O O O O Si O O O O O O Hf O O O O O Hf O O Hf O Hf O O Hf O O O Hf Hf O Hf Hf O O Hf O O O O Hf Hf O Hf Hf Hf O O O O Hf O O O O O O O Hf O Hf Hf O O Hf O O O O Hf Hf Hf O Hf O O Sc O O Be Sc O Sc O O O O Sc O O Be O O Sc Sc", "tags": "1001111011100101110100101010010110101001110001111110100011100001001110101122122121122222211111211212222112122221212111122211111121222121212111221111111111111111111", "positions_angstrom": [[6.353, 6.535, 11.921], [10.06, 7.42, 6.572], [2.42, 7.739, 7.71], [3.233, 8.177, 10.133], [9.656, 2.329, 13.425], [0.841, 3.506, 9.778], [6.989, 5.526, 10.792], [6.4, 3.985, 7.118], [6.378, 8.026, 11.207], [0.931, 2.734, 15.933], [6.032, 1.422, 10.265], [7.18, 6.887, 6.266], [9.618, 8.591, 7.624], [1.616, 9.758, 14.268], [2.889, 2.609, 8.634], [1.131, 7.836, 11.978], [3.843, 4.914, 11.573], [7.45, 4.213, 9.965], [6.654, 5.325, 6.176], [2.456, 5.675, 11.384], [2.307, 5.9, 5.914], [6.117, 7.909, 5.535], [4.214, 2.067, 12.576], [0.992, 3.598, 7.108], [4.363, 4.398, 10.139], [8.722, 7.001, 5.706], [0.04, 5.35, 11.781], [6.251, 1.048, 8.682], [8.091, 9.01, 7.988], [4.012, 10.265, 15.361], [3.432, 8.661, 8.56], [0.712, 8.931, 9.536], [1.918, 1.378, 15.837], [0.709, 1.144, 8.556], [6.673, 2.877, 10.473], [4.889, 4.062, 7.688], [10.379, 3.917, 11.012], [2.571, 5.163, 8.389], [4.986, 8.916, 6.16], [6.906, 7.715, 16.051], [1.403, 10.423, 9.346], [8.514, 9.088, 12.248], [0.806, 8.001, 5.668], [0.138, 6.085, 7.333], [6.625, 2.439, 6.537], [5.506, 2.044, 13.558], [6.842, 0.302, 11.213], [6.89, 6.624, 13.448], [3.052, 1.274, 13.376], [8.965, 3.96, 10.308], [1.796, 8.681, 10.77], [2.778, 10.134, 8.553], [1.296, 6.187, 12.38], [1.266, 2.675, 8.443], [3.678, 4.028, 8.754], [6.469, 0.862, 7.057], [4.841, 6.011, 12.163], [2.653, 0.363, 14.659], [9.472, 0.711, 13.511], [7.447, 4.266, 8.317], [7.717, 10.283, 7.001], [4.834, 8.659, 7.766], [3.55, 8.438, 5.473], [7.47, 9.22, 11.056], [1.484, 5.181, 7.163], [7.299, 7.582, 7.751], [4.602, 1.479, 11.066], [8.009, 9.348, 9.546], [10.5, 2.73, 12.094], [5.354, 0.035, 6.132], [6.518, 9.895, 14.148], [2.321, 7.546, 6.095], [2.737, 9.44, 17.681], [7.813, 2.586, 17.939], [3.707, 4.372, 23.476], [6.153, 7.867, 23.523], [7.879, 0.868, 19.868], [6.472, 6.115, 21.711], [7.589, 0.867, 21.991], [8.127, 2.796, 13.407], [3.752, 6.112, 21.515], [2.523, 2.59, 18.197], [2.625, 7.868, 19.825], [9.006, 9.614, 21.514], [7.59, 4.366, 21.997], [8.96, 7.867, 23.472], [3.706, 0.868, 23.466], [2.341, 7.864, 21.993], [6.148, 0.862, 23.516], [1.426, 4.434, 18.231], [6.74, 4.483, 16.047], [0.172, 2.447, 17.372], [9.226, 9.649, 19.392], [7.822, 9.711, 17.918], [8.954, 0.869, 23.468], [5.253, 9.45, 17.572], [1.281, 7.863, 18.29], [10.254, 6.114, 23.1], [10.399, 7.892, 19.736], [2.341, 4.366, 21.997], [5.006, 9.613, 23.095], [6.471, 2.617, 21.709], [1.226, 9.615, 21.713], [6.677, 4.435, 18.122], [10.381, 4.236, 19.503], [6.152, 4.362, 23.527], [5.191, 4.422, 19.628], [9.0, 2.62, 21.515], [5.003, 6.113, 23.103], [2.338, 0.867, 21.996], [3.751, 2.623, 21.516], [9.28, 6.109, 19.422], [7.592, 7.864, 21.997], [4.092, 2.691, 19.385], [1.222, 6.114, 21.706], [10.416, 0.948, 19.496], [0.209, 6.168, 17.9], [7.903, 7.92, 19.822], [9.166, 2.575, 19.406], [8.958, 4.372, 23.473], [3.754, 9.612, 21.51], [1.221, 2.615, 21.706], [2.578, 0.613, 19.805], [1.667, 4.154, 16.176], [2.665, 4.49, 19.859], [7.898, 4.344, 19.871], [1.422, 0.759, 18.136], [7.924, 6.123, 18.009], [10.253, 9.614, 23.102], [4.077, 6.146, 19.358], [0.903, 7.863, 23.523], [0.897, 0.867, 23.524], [5.003, 2.615, 23.102], [5.246, 2.854, 17.646], [0.901, 4.363, 23.523], [5.422, 6.134, 17.735], [3.71, 7.866, 23.465], [4.038, 9.574, 19.338], [10.252, 2.616, 23.1], [6.69, 7.886, 18.061], [5.18, 7.876, 19.591], [6.6, 0.886, 17.949], [6.477, 9.614, 21.703], [9.0, 6.117, 21.514], [2.762, 5.902, 15.521], [4.291, 4.741, 15.151], [3.972, 7.523, 15.788], [3.997, 8.994, 16.458], [10.417, 9.369, 13.354], [1.84, 10.352, 10.986], [5.502, 3.101, 15.526], [0.003, 2.888, 14.67], [1.628, 6.11, 13.912], [5.124, 0.873, 19.385], [0.207, 9.566, 17.865], [7.737, 8.277, 14.319], [3.664, 3.582, 12.453], [2.666, 6.132, 17.807], [5.574, 0.046, 15.159], [6.261, 1.154, 15.986], [9.611, 8.329, 14.649], [7.328, 0.966, 13.249], [5.704, 6.218, 15.494]]}, "structure_after_r2SCAN": {"cell_angstrom": [10.5, 10.5, 29.0], "elements": "Si Si O O Si O O Si O Si Si Si O O O O Si Si O O O O Si O O O O O Si O Si O O O O O Si O Si O Si O O O O O O O O O Si O Si Si Si Si O Si O O O O O Si Si O O O O O O Si O O O O O O Hf O O O O O Hf O O Hf O Hf O O Hf O O O Hf Hf O Hf Hf O O Hf O O O O Hf Hf O Hf Hf Hf O O O O Hf O O O O O O O Hf O Hf Hf O O Hf O O O O Hf Hf Hf O Hf O O Sc O O Be Sc O Sc O O O O Sc O O Be O O Sc Sc", "tags": "1001111011100101110100101010010110101001110001111110100011100001001110101122122121122222211111211212222112122221212111122211111121222121212111221111111111111111111", "positions_angstrom": [[6.417, 6.545, 11.836], [10.06, 7.42, 6.572], [2.42, 7.739, 7.71], [3.278, 8.174, 10.124], [9.739, 2.313, 13.558], [0.852, 3.457, 9.819], [6.948, 5.544, 10.678], [6.4, 3.985, 7.118], [6.494, 8.068, 11.224], [1.414, 2.653, 15.773], [6.164, 1.42, 10.272], [7.18, 6.887, 6.266], [9.618, 8.591, 7.624], [2.012, 9.645, 14.129], [2.889, 2.609, 8.634], [1.233, 7.778, 11.949], [3.938, 4.924, 11.541], [7.513, 4.234, 9.939], [6.654, 5.325, 6.176], [2.526, 5.623, 11.288], [2.307, 5.9, 5.914], [6.117, 7.909, 5.535], [4.419, 2.09, 12.492], [0.992, 3.598, 7.108], [4.433, 4.381, 10.108], [8.722, 7.001, 5.706], [0.16, 5.306, 11.897], [6.251, 1.048, 8.682], [8.091, 9.01, 7.988], [4.426, 10.19, 15.197], [3.432, 8.661, 8.56], [0.743, 8.891, 9.501], [2.314, 1.248, 15.687], [0.709, 1.144, 8.556], [6.873, 2.846, 10.48], [4.889, 4.062, 7.688], [10.4, 3.937, 11.046], [2.571, 5.163, 8.389], [4.986, 8.916, 6.16], [7.563, 7.566, 15.81], [1.394, 10.409, 9.34], [8.75, 9.114, 12.123], [0.806, 8.001, 5.668], [0.138, 6.085, 7.333], [6.625, 2.439, 6.537], [5.774, 2.026, 13.351], [6.934, 0.303, 11.253], [7.134, 6.486, 13.276], [3.303, 1.224, 13.252], [9.047, 4.186, 10.272], [1.826, 8.639, 10.733], [2.778, 10.134, 8.553], [1.456, 6.152, 12.381], [1.266, 2.675, 8.443], [3.678, 4.028, 8.754], [6.469, 0.862, 7.057], [4.893, 6.076, 12.12], [3.062, 0.244, 14.515], [9.618, 0.69, 13.566], [7.447, 4.266, 8.317], [7.717, 10.283, 7.001], [4.834, 8.659, 7.766], [3.55, 8.438, 5.473], [7.583, 9.262, 11.052], [1.484, 5.181, 7.163], [7.299, 7.582, 7.751], [4.696, 1.527, 10.961], [8.049, 9.391, 9.523], [10.332, 2.727, 12.101], [5.354, 0.035, 6.132], [6.788, 9.583, 14.111], [2.321, 7.546, 6.095], [3.431, 9.343, 17.462], [8.591, 2.537, 17.613], [4.537, 4.296, 23.191], [6.982, 7.791, 23.238], [8.663, 0.826, 19.555], [7.302, 6.039, 21.426], [8.419, 0.791, 21.706], [8.217, 2.741, 13.811], [4.581, 6.036, 21.23], [3.278, 2.504, 17.901], [3.409, 7.77, 19.542], [9.836, 9.538, 21.229], [8.42, 4.29, 21.712], [9.79, 7.791, 23.187], [4.536, 0.792, 23.181], [3.17, 7.788, 21.708], [6.977, 0.786, 23.231], [2.17, 4.339, 18.005], [7.436, 4.523, 15.816], [0.819, 2.428, 17.295], [9.965, 9.577, 19.112], [8.525, 9.65, 17.643], [9.784, 0.793, 23.183], [5.931, 9.393, 17.07], [2.016, 7.774, 18.04], [11.084, 6.039, 22.815], [11.175, 7.812, 19.481], [3.171, 4.29, 21.712], [5.835, 9.537, 22.81], [7.301, 2.541, 21.424], [2.056, 9.54, 21.428], [7.426, 4.378, 17.845], [11.172, 4.194, 19.311], [6.981, 4.286, 23.242], [5.959, 4.334, 19.344], [9.829, 2.544, 21.23], [5.833, 6.037, 22.818], [3.167, 0.791, 21.711], [4.58, 2.547, 21.232], [10.044, 6.038, 19.146], [8.422, 7.788, 21.712], [4.86, 2.602, 19.081], [2.052, 6.038, 21.421], [11.196, 0.857, 19.307], [0.949, 6.082, 17.629], [8.69, 7.858, 19.542], [9.956, 2.519, 19.11], [9.788, 4.296, 23.188], [4.584, 9.536, 21.226], [2.05, 2.539, 21.421], [3.398, 0.568, 19.53], [2.244, 4.021, 15.92], [3.464, 4.382, 19.585], [8.689, 4.256, 19.572], [2.142, 0.688, 17.932], [8.652, 6.072, 17.762], [11.083, 9.538, 22.817], [4.829, 6.068, 19.084], [1.732, 7.787, 23.238], [1.726, 0.791, 23.24], [5.832, 2.539, 22.817], [6.043, 2.74, 17.362], [1.731, 4.287, 23.238], [6.13, 6.074, 17.495], [4.54, 7.79, 23.18], [4.813, 9.514, 19.034], [11.082, 2.54, 22.815], [7.446, 7.817, 17.77], [5.951, 7.86, 19.262], [7.384, 0.889, 17.64], [7.306, 9.538, 21.418], [9.83, 6.041, 21.23], [3.35, 5.745, 15.281], [4.934, 4.613, 14.966], [4.484, 7.409, 15.555], [4.478, 8.862, 16.205], [10.755, 9.474, 13.231], [1.791, 10.312, 10.995], [6.336, 3.067, 15.17], [0.322, 2.8, 14.646], [2.003, 6.055, 13.849], [5.923, 0.769, 19.061], [0.928, 9.494, 17.62], [8.18, 8.105, 14.024], [3.827, 3.602, 12.451], [3.396, 5.989, 17.556], [6.062, -0.326, 15.373], [6.938, 1.009, 15.63], [10.045, 8.243, 14.376], [7.473, 0.788, 13.463], [6.253, 6.141, 15.319]]}, "run_times": ["melt and quench of 2 cells with the learned potential PET-MAD, 64 runs (163 atoms): 2,626 to 5,977 s each on 4 vCPUs (AMD EPYC, Intel Xeon).", "r²SCAN relaxation, 128 runs (163 atoms): 97 to 1,027 s each on 16 vCPUs (AMD EPYC, Intel Xeon).", "HSE06 single point, 4 runs (163 atoms): 608 to 987 s each on 16 vCPUs (AMD EPYC, Intel Xeon)."]}